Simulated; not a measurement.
{"formula": "Y3Mg2CrS8", "space_group": "R-3m", "property": "Bader charges", "method": {"name": "r²SCAN, with Bader's analysis of the density", "program": "our DFT code", "known_error": "In our tests on over 100 crystals, our DFT code's and VASP's mean charges of an element differed by 0.01 e in the median, and by about 0.3 e at most, in perchlorates, where our DFT code's match a calculation with all the electrons."}, "notes": ["Sites are numbered by element in the order of the structure's list, and are given only where an element's atoms differ by 0.05 e or more.", "A Bader charge is not an oxidation state: in a salt it's usually smaller, and in an alloy it also counts how the atoms share the space.", "Our own script averages the atoms' charges, and gives any maximum of the density on a bond between two like atoms of a non-metal or metalloid to those atoms.", "The remaining notes are on the crystal's structure and ground state.", "r²SCAN can choose the wrong magnetic order, or give one to a crystal that really has none."], "caution": "The crystal's structure or ground state is in some doubt; see the notes after the results.", "structure": {"cell": {"a": 7.756, "c": 18.717}, "sites": [["Y", "9d", 0.5, 0, 0.5], ["Mg", "6c", 0, 0, 0.3741], ["Cr", "3a", 0, 0, 0], ["S", "6c", 0, 0, 0.2455], ["S", "18h", 0.1533, 0.8467, 0.0771]], "relaxed_in": "r²SCAN", "starting_structure": "a calculated one from the Materials Project"}, "values": {"mean_charges_e": {"Y": 2.04, "Mg": 1.69, "Cr": 1.46, "S": -1.37}, "charges_of_unlike_sites_e": {"S1": -1.44, "S2": -1.35}, "mean_basin_volumes_Å3": {"Y": 14.1, "Mg": 6.8, "Cr": 10.6, "S": 32.3}}, "ground_state": {"method": "r²SCAN", "program": "our DFT code", "energy_above_hull_meV_per_atom": 60, "magnetic_order": "antiferromagnetic"}, "notes_on_the_results": {"notes": ["The remaining notes are on the crystal's structure and ground state.", "Without a U, the gap in r²SCAN of a compound with moments on an open d shell can be several times too narrow."]}, "run_times": {"this_property": ["Our DFT code, r²SCAN single point with Bader charges (28 atoms, 64 k-points, spin-polarised): 38 s on 16 vCPUs (AMD EPYC)."]}}